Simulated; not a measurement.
{"formula": "InTi5Se2S6", "space_group": "C2/m", "property": "band gap", "method": {"name": "HSE06, without phonons or spin–orbit coupling", "program": "dft", "known_error": "In our tests on 44 magnetic insulators of 3d metals, HSE06 missed the measured gap, mostly an edge of absorption, by 0.7 eV on average, and was usually too wide."}, "notes": ["Whether the gap is direct is judged in the zone of the magnetic cell, which is twice as large as the crystal's primitive cell and folds its bands.", "HSE06 can hold up moments and open a false gap in a compound that is really a metal, as many with one d electron or a mixed valence are.", "HSE06 with spin–orbit coupling isn't set up here for magnets.", "Spin–orbit coupling, which is left out, may change this gap.", "The remaining notes are on the crystal's structure and ground state.", "Without a U, r²SCAN can turn an insulating sulfide or selenide with moments into a metal, as r²SCAN did GaV₄S₈ in our tests, though most such metals had no gap in HSE06 either.", "r²SCAN can give a metal moments that are too large, or that the real one lacks, and can choose the wrong order."], "caution": "Some of these results are doubtful; see the notes after them.", "structure": {"cell": {"a": 17.992, "b": 3.475, "c": 8.992, "beta": 105.57}, "sites": [["In", "2a", 0, 0, 0], ["Ti", "2d", 0, 0.5, 0.5], ["Ti", "4i", 0.1662, 0, 0.4928], ["Ti", "4i", 0.2074, 0, 0.8494], ["Se", "4i", 0.4153, 0, 0.6882], ["S", "4i", 0.078, 0, 0.6572], ["S", "4i", 0.2581, 0, 0.3319], ["S", "4i", 0.3372, 0, 0.0092]], "relaxed_in": "r²SCAN", "starting_structure": "a calculated one, made by putting other elements into a structure from the Materials Project or the Crystallography Open Database and relaxing it with the learned potential PET-OMat"}, "values": {"band_gap_eV": 0.5, "gap_type": "indirect", "least_direct_gap_eV": 0.68, "band_gap_with_spin_orbit_eV": null, "sizes_of_the_largest_moments_within_atomic_spheres_μB": {"Ti": 0.68}}, "ground_state": {"method": "r²SCAN", "program": "dft", "energy_above_hull_meV_per_atom": 38, "band_gap_eV": 0.0, "magnetic_order": "antiferromagnetic", "kind_of_order_is_decided_in_this_method": false}, "notes_on_the_results": {"notes": ["HSE06's state is the lower of two that were found with the d or f orbitals filled differently, by 6 meV per atom.", "HSE06's run for the gap ends with other moments than the ground state's: the moment on one Ti goes from 0.09 to 0.68 μB.", "The remaining notes are on the crystal's structure and ground state.", "The magnetic order is undecided, since the lowest states are too close to rank with confidence."]}, "run_times": {"this_property": ["HSE06 single point with band energies, 4 runs (28 atoms, 48 k-points, spin-polarised): from 2.2 min to 5.2 min (both of those: bands at 12 k-points) on 32 vCPUs (AMD EPYC), summing to 16 min.", "PBEsol+U single point, 2 runs (28 atoms, 12 k-points, spin-polarised): 20 to 27 s each on 4 vCPUs (AMD EPYC 9R45).", "PBEsol+U search for the lowest filling of the orbitals (28 atoms, 12 k-points, spin-polarised, light settings): 5.4 min on 16 vCPUs (AMD EPYC).", "Together these used 10 vCPU-hours."]}}